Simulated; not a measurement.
{"formula": "Mg2SiSe4", "space_group": "Pnma", "property": "point defect", "of": {"defect": "P on Si's site"}, "method": {"name": "DD-RSH-CAM supercell at one k-point, with the atoms held where r²SCAN left them after a search in PBEsol, and corrected for its size", "program": "VASP 6.6.1, with our DFT code for the band gap and the permittivities, and pydefect 0.10.1 for the correction", "known_error": "Seventeen donors' levels were 0.19 eV from measured ones on average, but the six deeper than 0.1 eV were 0.4 off and the worst 1.7."}, "notes": ["Charges from +1 to −3 were calculated, in a supercell of 56 atoms whose images lie 10.0 Å apart. There, at one mean-value k-point, away from Γ, VASP relaxed 18 defect structures with PBEsol, and then, with r²SCAN, the best at each charge that the defect held. A relaxation stops, often at its first step in the second functional, once it is predicted to gain under 4 meV more in the first or 8 meV in the second, and that gain is counted. One that runs out of steps may have up to 50 meV left. The size correction (after Kumagai and Oba) uses a static permittivity of 9.4 to 10.7 by axis.", "Only the nearest neighbours are listed, so longer bonds may be left out.", "The remaining notes are on the crystal's structure and ground state.", "The gap in r²SCAN is typically 20 to 30% too narrow, by our tests."], "values": {"host_band_gap_eV": 3.57, "stable_charges": [1, -1, -3], "transition_levels": [{"charges": "+1/-1", "above_valence_band_eV": 2.16, "below_conduction_band_eV": 1.41}, {"charges": "-1/-3", "above_valence_band_eV": 3.12, "below_conduction_band_eV": 0.45}]}, "structure": {"cell": {"a": 13.405, "b": 7.831, "c": 6.254}, "sites": [["Mg", "4a", 0, 0, 0], ["Mg", "4c", 0.2318, 0.25, 0.4939], ["Si", "4c", 0.4111, 0.25, 0.9045], ["Se", "4c", 0.0677, 0.25, 0.7431], ["Se", "4c", 0.4076, 0.25, 0.2646], ["Se", "8d", 0.1673, 0.5212, 0.2491]], "relaxed_in": "r²SCAN", "starting_structure": "a calculated one from the Materials Project"}, "ground_state": {"method": "r²SCAN", "program": "our DFT code", "energy_above_hull_meV_per_atom": 0, "magnetic_order": "none"}, "notes_on_the_results": {"notes": ["VASP then ran DD-RSH-CAM on five of the defect's structures and on the perfect cell, with the atoms held. Those are the states that were stable in r²SCAN or might become so, and the hybrid hasn't tested any other charge. The valence-band top is the perfect cell's highest level, moved by r²SCAN's step from its k-point to the true top, and the gap of 3.6 eV is DD-RSH-CAM's by our DFT code. DD-RSH-CAM's share of exact exchange falls from 100% at short range to 18% at long range, which is the inverse of the crystal's electronic permittivity, and is half way between at 0.4 Å.", "As the Fermi level rises through the gap, the defect's charge goes from +1 to −1, then −3. (+1/−1) lies 2.16 eV above the valence-band top and 1.41 eV below the conduction-band bottom. It takes more than one electron at once (negative U), and there the charge 0 lies 0.22 eV higher. (−1/−3) lies 3.12 eV above the valence-band top and 0.45 eV below the conduction-band bottom. It takes more than one electron at once (negative U), and there the charge −2 lies 0.12 eV higher.", "Counting from the valence-band top, the study from r²SCAN's energies, in HSE06's gap of 3.1 eV, has (+1/−1) at 1.79 eV; (−1/−3) at 2.75 eV. That puts (+1/−1) 1.27 eV and (−1/−3) 0.32 eV below HSE06's conduction-band bottom.", "At a charge of +1, it has 4 Se at 2.20 to 2.25 Å, where Si had 4 Se at 2.25 to 2.29 Å. At a charge of −1, it has 3 Se at 2.29 Å, where Si had 4 Se at 2.25 to 2.29 Å (of which 1 Se is now 3.97 Å away), and lies 1.5 Å off the site. At a charge of −3, it has 1 Si at 2.33 Å and 3 Se at 2.40 to 2.66 Å, where Si had 4 Se at 2.25 to 2.29 Å (of which 1 Se is now 3.32 Å away), and lies 0.9 Å off the site, and one Si atom has moved 1.5 Å towards the defect's site."]}, "run_times": {"this_property": ["Our DFT code, r²SCAN DFPT permittivity and Born charges with their ground state (28 atoms, 24 k-points, further k-points of its own for the field's response): 80 s on 16 vCPUs (AMD EPYC).", "Our DFT code, RPA@r²SCAN dielectric matrix at one q-point with its ground state (28 atoms, 2 k-points, 2,739 empty bands, 100 eV screening cutoff): 2.8 min on 16 vCPUs (AMD EPYC).", "Our DFT code, DD-RSH-CAM single point (28 atoms, 18 k-points): 2.8 min on 32 vCPUs (AMD EPYC).", "Our DFT code, r²SCAN single point (28 atoms, 18 k-points): 23 s on 4 vCPUs (AMD EPYC).", "Our DFT code, HSE06 single point (28 atoms, 18 k-points): 1.9 min on 32 vCPUs (AMD EPYC).", "Our DFT code, r²SCAN single point with band energies (28 atoms, 32 k-points, bands at 4 k-points): 14 s on 16 vCPUs (AMD EPYC).", "Our DFT code, r²SCAN DFPT Γ-point phonons, permittivity and Born charges with their ground state (28 atoms, 24 k-points, further k-points of its own for the field's response): 3.7 min on 16 vCPUs (AMD EPYC).", "pydefect, finite-size charge corrections, 23 runs: 2 to 3 s each on 4 vCPUs, summing to 53 s.", "Its runs, timed or not, include those on the perfect crystal, and the semilocal search for the defect's structures."]}}